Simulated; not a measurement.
{"material": "amorphous Fe₆₀P₂₃Co₁₇", "nominal_atomic_percent": {"Co": 17.0, "Fe": 60.0, "P": 23.0}, "how_its_cells_were_made": "The learned potential PET-OMat-S 1.0 cooled 4 melts of about 100 atoms (starting temperature 1600 to 1700 K) at 18 to 19 K/ps, with its pressure corrected to DFT's, to 45% of their starting temperature, and then to 300 K in a few ps. VASP, in r²SCAN at one k-point, with collinear spin from a ferromagnetic start, then relaxed each glass's atoms and volume at 0 K. So fast a quench leaves more disorder than a real glass has, and the composition may really crystallise or unmix.", "cell": "Number 4 of 4. One cell's values scatter about the glass's.", "atoms_in_the_cell": {"Co": 17, "Fe": 60, "P": 23}, "structure": {"method": "A learned potential's quench, relaxed in r²SCAN by VASP.", "cubic_cell_side_angstrom": 10.529, "positions_angstrom": {"Co": [[6.99, 8.47, 1.65], [9.76, 5.92, 6.97], [4.89, 3.11, 4.31], [7.11, 6.26, 7.68], [5.08, 4.41, 2.24], [2.51, 5.43, 9.82], [0.2, 7.77, 1.3], [3.53, 3.8, 8.08], [0.18, 6.73, 9.38], [7.09, 9.79, 7.96], [5.1, 1.56, 2.21], [5.38, 6.06, 4.41], [0.55, 6.05, 3.16], [2.68, 7.45, 7.48], [5.16, 8.29, 7.69], [0.41, 4.03, 8.66], [1.49, 10.26, 3.08]], "Fe": [[1.4, 6.54, 5.4], [8.85, 7.3, 2.84], [9.94, 2.07, 6.92], [6.98, 8.38, 5.88], [10.27, 0.08, 4.71], [6.46, 1.78, 10.42], [9.45, 9.83, 1.82], [6.61, 6.09, 10.53], [8.13, 9.39, 3.95], [7.01, 2.79, 2.7], [3.1, 2.81, 2.1], [8.8, 5.32, 9.28], [9.5, 2.2, 2.32], [9.54, 8.18, 5.57], [4.61, 5.96, 8.58], [2.29, 7.83, 2.94], [8.84, 4.45, 3.35], [10.2, 9.62, 9.92], [8.84, 1.27, 0.26], [2.64, 7.76, 0.37], [1.6, 1.32, 5.61], [3.52, 1.24, 4.01], [8.66, 7.59, 0.15], [0.33, 10.25, 7.34], [3.44, 5.33, 6.02], [0.73, 3.85, 2.03], [6.43, 4.07, 8.9], [10.19, 2.77, 4.59], [2.22, 1.74, 7.9], [5.64, 4.03, 6.52], [0.24, 1.55, 9.22], [2.08, 3.97, 4.08], [4.48, 1.57, 6.64], [2.84, 5.29, 1.84], [6.9, 1.8, 7.51], [3.52, 9.89, 1.56], [4.69, 7.33, 2.28], [3.81, 7.85, 5.36], [5.47, 9.69, 3.23], [2.12, 10.52, 9.62], [7.32, 0.45, 2.1], [5.12, 8.23, 10.41], [4.93, 0.05, 8.97], [7.64, 3.85, 0.65], [0.94, 1.26, 1.0], [1.57, 9.04, 5.44], [8.96, 8.18, 8.09], [1.98, 3.12, 10.31], [7.05, 5.8, 2.33], [8.37, 0.14, 6.19], [4.55, 3.83, 0.0], [9.4, 5.48, 1.17], [8.58, 2.84, 8.96], [7.69, 2.89, 5.45], [7.64, 9.79, 10.27], [3.16, 10.02, 6.99], [8.02, 6.25, 5.12], [6.18, 1.0, 4.66], [3.8, 1.45, 0.11], [1.12, 3.9, 6.41]], "P": [[5.32, 6.49, 6.49], [3.21, 3.09, 5.85], [6.69, 4.43, 4.18], [8.79, 0.49, 8.53], [0.56, 7.86, 7.31], [1.33, 9.55, 1.02], [6.89, 7.91, 9.09], [10.21, 5.04, 4.99], [4.35, 6.07, 0.39], [8.18, 4.25, 7.22], [5.59, 10.19, 6.48], [3.35, 9.5, 3.96], [3.43, 8.75, 9.01], [0.16, 8.47, 3.56], [3.22, 6.02, 3.87], [4.93, 2.29, 8.74], [10.04, 3.29, 0.17], [1.25, 1.86, 3.26], [6.59, 7.69, 3.67], [8.4, 1.2, 4.02], [1.03, 5.89, 0.79], [1.94, 5.47, 7.79], [5.57, 10.3, 0.77]]}}, "density": {"method": "The volume that VASP's r²SCAN gave after the learned potential's quench.", "known_error": "Against 31 measured amorphous metals it was 3% high on average, and its root-mean-square error in a change was 9%.", "g_per_cm3": 7.21}}